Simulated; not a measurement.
{"formula": "Ti3W", "space_group": "P2_1/m", "property": "Bader charges", "method": {"name": "r²SCAN, with Bader's analysis of the density", "program": "our DFT code", "known_error": "In our tests on over 100 crystals, our DFT code's and VASP's mean charges of an element differed by 0.01 e in the median, and by about 0.3 e at most, in perchlorates, where our DFT code's match a calculation with all the electrons."}, "notes": ["Sites are numbered by element in the order of the structure's list, and are given only where an element's atoms differ by 0.05 e or more.", "A Bader charge is not an oxidation state: in a salt it's usually smaller, and in an alloy it also counts how the atoms share the space.", "Our own script averages the atoms' charges, and gives any maximum of the density on a bond between two like atoms of a non-metal or metalloid to those atoms.", "Electrons between the atoms, as in an electride, count as an atom's unless the density has a maximum there.", "The values leave out spin–orbit coupling."], "values": {"mean_charges_e": {"Ti": 0.54, "W": -1.62}, "charges_of_unlike_sites_e": {"Ti1": 0.48, "Ti2": 0.54, "Ti3": 0.61}, "mean_basin_volumes_Å3": {"Ti": 14.5, "W": 23.8}}, "structure": {"cell": {"a": 6.652, "b": 3.165, "c": 7.103, "beta": 115.94}, "sites": [["Ti", "2e", 0.0213, 0.25, 0.3516], ["Ti", "2e", 0.5862, 0.25, 0.3794], ["Ti", "2e", 0.7994, 0.25, 0.8746], ["W", "2e", 0.3278, 0.25, 0.8862]], "relaxed_in": "r²SCAN", "starting_structure": "a calculated one from the Alexandria database"}, "ground_state": {"method": "r²SCAN", "program": "our DFT code", "energy_above_hull_meV_per_atom": 69, "magnetic_order": "none"}, "run_times": {"this_property": ["Our DFT code, r²SCAN single point with Bader charges (8 atoms, 672 k-points): 13 s on 16 vCPUs (AMD EPYC)."]}}